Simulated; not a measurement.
{"formula": "LiNdGeO4", "space_group": "Pbcn", "property": "band gap under pressure", "method": {"name": "r²SCAN, from cells of slightly less and more volume with the shape and atoms relaxed, at 0 K", "program": "our DFT code", "known_error": "In our tests of r²SCAN on nine mostly stiff crystals without moments, the gap's dE/d ln V was on average 1.0 eV from the measured one and its dE/dP 7 meV per GPa, though a soft crystal's error per GPa can be many times that; none of those tests used our PAW files with 4f in the core."}, "notes": ["With 4f held in the core, the band edges are those of the other electrons, and the real crystal may have a 4f level between them.", "The remaining notes are on the crystal's structure and ground state.", "Nd is calculated as trivalent, with its 4f electrons held in the core, so their moment and levels are left out. Its PAW file is pslibrary's, regenerated with an added f projector that was set by agreement with VASP.", "The gap in r²SCAN is usually too narrow, but the 4f levels that are left out, above all Pr's and Tb's, can really lie inside a wide gap, and make the real one narrower still."], "structure": {"cell": {"a": 5.105, "b": 11.95, "c": 5.403}, "sites": [["Li", "4c", 0, 0.2334, 0.25], ["Nd", "4c", 0, 0.887, 0.25], ["Ge", "4c", 0, 0.611, 0.25], ["O", "8d", 0.1755, 0.2973, 0.5473], ["O", "8d", 0.2506, 0.0431, 0.4136]], "relaxed_in": "r²SCAN", "starting_structure": "a measured one from the Crystallography Open Database"}, "values": {"gap_slope_with_pressure_meV_per_GPa": 42.2, "gap_slope_with_log_volume_eV": -5.75, "least_direct_gap_slope_with_log_volume_eV": -5.75, "hydrostatic_bulk_modulus_GPa": 136}, "ground_state": {"method": "r²SCAN", "program": "our DFT code", "energy_above_hull_meV_per_atom": 0, "band_gap_eV": 5.02, "magnetic_order_without_4f_moments": "none"}, "notes_on_the_results": {"notes": ["With 2% less and more volume (steps of 0.02 in ln V), and the shape and atoms relaxed, the pressure changes by +2.85 and −2.59 GPa, which is a bulk modulus of 136 GPa. Each 1% of volume changes a by 0.25%, b by 0.42% and c by 0.33%.", "The r²SCAN gap changes by +116 meV when squeezed and by −114 meV when stretched, so dE/d ln V is −5.75 eV and dE/dP is 42.2 meV per GPa.", "The gap stays direct, so the least direct gap has nearly the same slope."]}, "run_times": {"this_property": ["Our DFT code, r²SCAN relaxation in a fixed cell, 6 runs (28 atoms, 120 k-points): from 20 s (3 steps) to 36 s (5 steps) on 16 vCPUs, summing to 2.8 min.", "Our DFT code, r²SCAN single point with band energies, 3 runs (28 atoms, 36 k-points, bands at 33 k-points): 7 to 8 s each on 16 vCPUs, summing to 23 s.", "Together these used 51 vCPU-minutes."]}}